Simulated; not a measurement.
{"material": "amorphous Al₀.₈B₀.₂O₁.₅ on 4H-SiC", "family": "amorphous insulators on GaN and silicon carbide", "design": {"channel": "4H-SiC", "host": "Al", "guest": "B", "share": 0.2, "nitrogen": 0}, "what": "one periodic stack of amorphous Al₀.₈B₀.₂O₁.₅ and 4H-SiC(0001), with two interfaces", "formula": "Al37B9C120H24O81Si120", "method": "Quenched from the melt with the learned potential PET-MAD, and partly relaxed in r²SCAN with the channel's inner planes held. The barriers use this stack's line-up, HSE06 edges for the channel, and dielectric-dependent PBE0 edges for the vibrating glass. The channel is two mirrored halves, whose backs are capped with hydrogen and face each other across a gap.", "check_against_measurements": {"summary": "Barriers for holes were compared with 18 photoemission values from three groups, mostly of simple oxides on GaN. A change of insulator within one group's values was 0.63 eV off, against 1.03 eV for predicting no change, but among the metal oxides alone it was hardly better than predicting no change. Barriers for electrons failed the same check (1.6 eV off, no better than no change), and oxynitrides, the interface's own dipole and the other properties are unchecked.", "properties": {"barrier for holes": {"bar": "missed, with an error in a change of 0.63 eV, where 0.5 was allowed and predicting no change gives 1.03", "least_change_taken_as_resolved": "0.65 eV"}}, "failed": {"barrier for electrons": "an error in a change of 1.63 eV, against a bar of 0.50 and 1.60 for predicting no change"}}, "known_limit": "Against 12 measured cases on GaN and SiC, ten of this method's conduction edges were within about 0.8 eV, as often high as low. MgO's was about 3 eV too low, and that of an oxide of Al and Ti 1.5 eV too high. So a change in the barrier for electrons between insulators was no better than predicting none.", "caveats": ["By our own rule, a cell is partly crystallised if its cations' strongest Bragg peak is over half a perfect crystal's. Glassy ones have 0.15 to 0.4 of it, and some lie between.", "The hybrid's gaps of these glasses can miss those of real films by about 2 eV either way. Silica's is 9.9 eV against a measured 8.9 (Afanas'ev and Stesmans, 2000), and MgO's barriers on GaN are 2.3 eV for holes and 0.1 for electrons, against a measured 1.2 and 2.8 (Supardan and colleagues, 2019)."], "against_photoemission": "This very pair wasn't compared. In the check's Al₂O₃ on 4H-SiC, the insulator's conduction edge over the channel's valence edge is 0.82 eV below one group's measured value, and the barrier for holes is 0.71 eV above one group's measured value. This design may miss by another amount.", "quench_ps": 13.8, "partly_crystallised": false, "strongest_bragg_peak_of_the_cations": 0.171, "barriers_ev": {"electrons": 1.356, "holes": 3.188}, "r2scan_gap_at_one_k_point_ev": 2.625, "largest_force_left_ev_angstrom": 0.086, "structure_from_learned_potential": {"lattice_angstrom": [[9.228, 5.328, 0.0], [-9.228, 5.328, 0.0], [0.0, 0.0, 44.349]], "sites_fractional": [["Si", 0.9978, 0.5048, 0.6183], ["Si", 0.1646, 0.8341, 0.6161], ["Si", 0.9997, 0.0031, 0.6149], ["Si", 0.1651, 0.3346, 0.6176], ["Si", 0.3315, 0.6708, 0.6184], ["Si", 0.3364, 0.17, 0.6192], ["Si", 0.4945, 0.4958, 0.6205], ["Si", 0.66, 0.829, 0.6169], ["Si", 0.5004, 0.001, 0.6186], ["Si", 0.6712, 0.3398, 0.6193], ["Si", 0.8316, 0.6719, 0.6168], ["Si", 0.8272, 0.1658, 0.617], ["C", 0.1641, 0.6668, 0.6034], ["C", 0.3333, 0.0013, 0.6046], ["C", 0.1683, 0.1693, 0.6033], ["C", 0.3317, 0.5022, 0.6049], ["C", 0.4972, 0.8345, 0.6032], ["C", 0.5022, 0.3352, 0.6046], ["C", 0.6612, 0.663, 0.6039], ["C", 0.8302, 0.0002, 0.6034], ["C", 0.6651, 0.1698, 0.604], ["C", 0.8343, 0.5049, 0.6037], ["C", 0.9997, 0.8372, 0.6023], ["C", 0.9962, 0.3352, 0.6046], ["Si", 0.1661, 0.6663, 0.5609], ["Si", 0.3337, 0.0006, 0.5616], ["Si", 0.1676, 0.1674, 0.5609], ["Si", 0.3336, 0.5005, 0.5618], ["Si", 0.4991, 0.8333, 0.5611], ["Si", 0.5007, 0.3339, 0.5619], ["Si", 0.6648, 0.665, 0.5614], ["Si", 0.8325, 0.0, 0.5607], ["Si", 0.6662, 0.1673, 0.5613], ["Si", 0.8333, 0.5006, 0.5612], ["Si", 0.0, 0.834, 0.5603], ["Si", 0.9992, 0.334, 0.5614], ["C", 0.1667, 0.5, 0.5471], ["C", 0.3333, 0.8333, 0.5471], ["C", 0.1667, 1.0, 0.5471], ["C", 0.3333, 0.3333, 0.5471], ["C", 0.5, 0.6667, 0.5471], ["C", 0.5, 0.1667, 0.5471], ["C", 0.6667, 0.5, 0.5471], ["C", 0.8333, 0.8333, 0.5471], ["C", 0.6667, 1.0, 0.5471], ["C", 0.8333, 0.3333, 0.5471], ["C", 0.0, 0.6667, 0.5471], ["C", 0.0, 0.1667, 0.5471], ["Si", 0.1667, 0.5, 0.5044], ["Si", 0.3333, 0.8333, 0.5044], ["Si", 0.1667, 1.0, 0.5044], ["Si", 0.3333, 0.3333, 0.5044], ["Si", 0.5, 0.6667, 0.5044], ["Si", 0.5, 0.1667, 0.5044], ["Si", 0.6667, 0.5, 0.5044], ["Si", 0.8333, 0.8333, 0.5044], ["Si", 0.6667, 1.0, 0.5044], ["Si", 0.8333, 0.3333, 0.5044], ["Si", 0.0, 0.6667, 0.5044], ["Si", 0.0, 0.1667, 0.5044], ["C", 0.1667, 0.6667, 0.4902], ["C", 0.3333, 0.0, 0.4902], ["C", 0.1667, 0.1667, 0.4902], ["C", 0.3333, 0.5, 0.4902], ["C", 0.5, 0.8333, 0.4902], ["C", 0.5, 0.3333, 0.4902], ["C", 0.6667, 0.6667, 0.4902], ["C", 0.8333, 0.0, 0.4902], ["C", 0.6667, 0.1667, 0.4902], ["C", 0.8333, 0.5, 0.4902], ["C", 0.0, 0.8333, 0.4902], ["C", 0.0, 0.3333, 0.4902], ["Si", 0.1667, 0.6667, 0.4476], ["Si", 0.3333, 0.0, 0.4476], ["Si", 0.1667, 0.1667, 0.4476], ["Si", 0.3333, 0.5, 0.4476], ["Si", 0.5, 0.8333, 0.4476], ["Si", 0.5, 0.3333, 0.4476], ["Si", 0.6667, 0.6667, 0.4476], ["Si", 0.8333, 0.0, 0.4476], ["Si", 0.6667, 0.1667, 0.4476], ["Si", 0.8333, 0.5, 0.4476], ["Si", 0.0, 0.8333, 0.4476], ["Si", 0.0, 0.3333, 0.4476], ["C", 1.0, 0.5, 0.4335], ["C", 0.1667, 0.8333, 0.4335], ["C", 0.0, 0.0, 0.4335], ["C", 0.1667, 0.3333, 0.4335], ["C", 0.3333, 0.6667, 0.4335], ["C", 0.3333, 0.1667, 0.4335], ["C", 0.5, 0.5, 0.4335], ["C", 0.6667, 0.8333, 0.4335], ["C", 0.5, 1.0, 0.4335], ["C", 0.6667, 0.3333, 0.4335], ["C", 0.8333, 0.6667, 0.4335], ["C", 0.8333, 0.1667, 0.4335], ["Si", 1.0, 0.5, 0.3908], ["Si", 0.1667, 0.8333, 0.3908], ["Si", 0.0, 0.0, 0.3908], ["Si", 0.1667, 0.3333, 0.3908], ["Si", 0.3333, 0.6667, 0.3908], ["Si", 0.3333, 0.1667, 0.3908], ["Si", 0.5, 0.5, 0.3908], ["Si", 0.6667, 0.8333, 0.3908], ["Si", 0.5, 1.0, 0.3908], ["Si", 0.6667, 0.3333, 0.3908], ["Si", 0.8333, 0.6667, 0.3908], ["Si", 0.8333, 0.1667, 0.3908], ["C", 0.1667, 0.6667, 0.3766], ["C", 0.3333, 0.0, 0.3766], ["C", 0.1667, 0.1667, 0.3766], ["C", 0.3333, 0.5, 0.3766], ["C", 0.5, 0.8333, 0.3766], ["C", 0.5, 0.3333, 0.3766], ["C", 0.6667, 0.6667, 0.3766], ["C", 0.8333, 0.0, 0.3766], ["C", 0.6667, 0.1667, 0.3766], ["C", 0.8333, 0.5, 0.3766], ["C", 0.0, 0.8333, 0.3766], ["C", 0.0, 0.3333, 0.3766], ["H", 0.1667, 0.6667, 0.3525], ["H", 0.3333, 0.0, 0.3525], ["H", 0.1667, 0.1667, 0.3525], ["H", 0.3333, 0.5, 0.3525], ["H", 0.5, 0.8333, 0.3525], ["H", 0.5, 0.3333, 0.3525], ["H", 0.6667, 0.6667, 0.3525], ["H", 0.8333, 0.0, 0.3525], ["H", 0.6667, 0.1667, 0.3525], ["H", 0.8333, 0.5, 0.3525], ["H", 0.0, 0.8333, 0.3525], ["H", 0.0, 0.3333, 0.3525], ["Si", 0.0015, 0.5046, 0.9982], ["Si", 0.1577, 0.8306, 0.9963], ["Si", 0.0034, 0.0075, 0.9994], ["Si", 0.1754, 0.3473, 0.0018], ["Si", 0.3391, 0.6812, 0.0014], ["Si", 0.3376, 0.1745, 0.999], ["Si", 0.4991, 0.5067, 0.001], ["Si", 0.6736, 0.8381, 0.9993], ["Si", 0.5013, 0.0018, 0.0026], ["Si", 0.6668, 0.3325, 0.9988], ["Si", 0.8336, 0.6726, 0.9979], ["Si", 0.8419, 0.1722, 0.9999], ["C", 0.1667, 0.6706, 0.0133], ["C", 0.3307, 0.0012, 0.0123], ["C", 0.1712, 0.1751, 0.0135], ["C", 0.3379, 0.5121, 0.0157], ["C", 0.5069, 0.8398, 0.0152], ["C", 0.5036, 0.3394, 0.0136], ["C", 0.6681, 0.6693, 0.0138], ["C", 0.837, 0.0052, 0.0144], ["C", 0.6704, 0.1692, 0.014], ["C", 0.8333, 0.5032, 0.0122], ["C", 0.9993, 0.8378, 0.0134], ["C", 0.0045, 0.3405, 0.0142], ["Si", 0.166, 0.6672, 0.0562], ["Si", 0.3316, 0.9996, 0.056], ["Si", 0.1673, 0.1677, 0.0565], ["Si", 0.3341, 0.5023, 0.0576], ["Si", 0.5016, 0.8343, 0.0574], ["Si", 0.501, 0.3345, 0.0565], ["Si", 0.6674, 0.6671, 0.0565], ["Si", 0.8338, 0.0007, 0.0567], ["Si", 0.6676, 0.1671, 0.0568], ["Si", 0.8332, 0.5009, 0.0558], ["Si", 0.9999, 0.8339, 0.056], ["Si", 0.0007, 0.3348, 0.0567], ["C", 0.1667, 0.5, 0.0708], ["C", 0.3333, 0.8333, 0.0708], ["C", 0.1667, 1.0, 0.0708], ["C", 0.3333, 0.3333, 0.0708], ["C", 0.5, 0.6667, 0.0708], ["C", 0.5, 0.1667, 0.0708], ["C", 0.6667, 0.5, 0.0708], ["C", 0.8333, 0.8333, 0.0708], ["C", 0.6667, 1.0, 0.0708], ["C", 0.8333, 0.3333, 0.0708], ["C", 0.0, 0.6667, 0.0708], ["C", 0.0, 0.1667, 0.0708], ["Si", 0.1667, 0.5, 0.1135], ["Si", 0.3333, 0.8333, 0.1135], ["Si", 0.1667, 1.0, 0.1135], ["Si", 0.3333, 0.3333, 0.1135], ["Si", 0.5, 0.6667, 0.1135], ["Si", 0.5, 0.1667, 0.1135], ["Si", 0.6667, 0.5, 0.1135], ["Si", 0.8333, 0.8333, 0.1135], ["Si", 0.6667, 1.0, 0.1135], ["Si", 0.8333, 0.3333, 0.1135], ["Si", 0.0, 0.6667, 0.1135], ["Si", 0.0, 0.1667, 0.1135], ["C", 0.1667, 0.6667, 0.1278], ["C", 0.3333, 0.0, 0.1278], ["C", 0.1667, 0.1667, 0.1278], ["C", 0.3333, 0.5, 0.1278], ["C", 0.5, 0.8333, 0.1278], ["C", 0.5, 0.3333, 0.1278], ["C", 0.6667, 0.6667, 0.1278], ["C", 0.8333, 0.0, 0.1278], ["C", 0.6667, 0.1667, 0.1278], ["C", 0.8333, 0.5, 0.1278], ["C", 0.0, 0.8333, 0.1278], ["C", 0.0, 0.3333, 0.1278], ["Si", 0.1667, 0.6667, 0.1703], ["Si", 0.3333, 0.0, 0.1703], ["Si", 0.1667, 0.1667, 0.1703], ["Si", 0.3333, 0.5, 0.1703], ["Si", 0.5, 0.8333, 0.1703], ["Si", 0.5, 0.3333, 0.1703], ["Si", 0.6667, 0.6667, 0.1703], ["Si", 0.8333, 0.0, 0.1703], ["Si", 0.6667, 0.1667, 0.1703], ["Si", 0.8333, 0.5, 0.1703], ["Si", 0.0, 0.8333, 0.1703], ["Si", 0.0, 0.3333, 0.1703], ["C", 1.0, 0.5, 0.1844], ["C", 0.1667, 0.8333, 0.1844], ["C", 0.0, 0.0, 0.1844], ["C", 0.1667, 0.3333, 0.1844], ["C", 0.3333, 0.6667, 0.1844], ["C", 0.3333, 0.1667, 0.1844], ["C", 0.5, 0.5, 0.1844], ["C", 0.6667, 0.8333, 0.1844], ["C", 0.5, 1.0, 0.1844], ["C", 0.6667, 0.3333, 0.1844], ["C", 0.8333, 0.6667, 0.1844], ["C", 0.8333, 0.1667, 0.1844], ["Si", 1.0, 0.5, 0.2271], ["Si", 0.1667, 0.8333, 0.2271], ["Si", 0.0, 0.0, 0.2271], ["Si", 0.1667, 0.3333, 0.2271], ["Si", 0.3333, 0.6667, 0.2271], ["Si", 0.3333, 0.1667, 0.2271], ["Si", 0.5, 0.5, 0.2271], ["Si", 0.6667, 0.8333, 0.2271], ["Si", 0.5, 1.0, 0.2271], ["Si", 0.6667, 0.3333, 0.2271], ["Si", 0.8333, 0.6667, 0.2271], ["Si", 0.8333, 0.1667, 0.2271], ["C", 0.1667, 0.6667, 0.2413], ["C", 0.3333, 0.0, 0.2413], ["C", 0.1667, 0.1667, 0.2413], ["C", 0.3333, 0.5, 0.2413], ["C", 0.5, 0.8333, 0.2413], ["C", 0.5, 0.3333, 0.2413], ["C", 0.6667, 0.6667, 0.2413], ["C", 0.8333, 0.0, 0.2413], ["C", 0.6667, 0.1667, 0.2413], ["C", 0.8333, 0.5, 0.2413], ["C", 0.0, 0.8333, 0.2413], ["C", 0.0, 0.3333, 0.2413], ["H", 0.1667, 0.6667, 0.2654], ["H", 0.3333, 0.0, 0.2654], ["H", 0.1667, 0.1667, 0.2654], ["H", 0.3333, 0.5, 0.2654], ["H", 0.5, 0.8333, 0.2654], ["H", 0.5, 0.3333, 0.2654], ["H", 0.6667, 0.6667, 0.2654], ["H", 0.8333, 0.0, 0.2654], ["H", 0.6667, 0.1667, 0.2654], ["H", 0.8333, 0.5, 0.2654], ["H", 0.0, 0.8333, 0.2654], ["H", 0.0, 0.3333, 0.2654], ["O", 0.2849, 0.6328, 0.7522], ["O", 0.2511, 0.2104, 0.7099], ["O", 0.3323, 0.5098, 0.9213], ["O", 0.9072, 0.7666, 0.9087], ["O", 0.3215, 0.8743, 0.7873], ["B", 0.7678, 0.6362, 0.719], ["Al", 0.4149, 0.7842, 0.7768], ["Al", 0.6967, 0.4443, 0.8928], ["O", 0.6382, 0.1909, 0.7072], ["O", 0.9987, 0.1801, 0.7066], ["O", 0.2356, 0.9574, 0.7399], ["O", 0.9066, 0.2448, 0.8603], ["Al", 0.7457, 0.9047, 0.8857], ["Al", 0.368, 0.2515, 0.9262], ["O", 0.0111, 0.3072, 0.9175], ["B", 0.8931, 0.7615, 0.8769], ["O", 0.8497, 0.5941, 0.705], ["Al", 0.2672, 0.0181, 0.777], ["O", 0.3583, 0.9459, 0.8668], ["O", 0.888, 0.1923, 0.7958], ["O", 0.8423, 0.4766, 0.9161], ["O", 0.8565, 0.9895, 0.916], ["O", 0.7139, 0.3583, 0.7499], ["B", 0.3377, 0.4772, 0.9515], ["O", 0.6702, 0.9481, 0.7036], ["O", 0.5863, 0.8557, 0.7629], ["O", 0.3615, 0.7162, 0.9642], ["O", 0.3564, 0.1928, 0.963], ["O", 0.6838, 0.8345, 0.9632], ["O", 0.1256, 0.6974, 0.9038], ["Al", 0.3915, 0.32, 0.682], ["Al", 0.4585, 0.8616, 0.8809], ["Al", 0.0157, 0.1427, 0.778], ["Al", 0.827, 0.6109, 0.7819], ["O", 0.7622, 0.1604, 0.7513], ["Al", 0.5935, 0.768, 0.6886], ["O", 0.4951, 0.4006, 0.7164], ["O", 0.8341, 0.6841, 0.9606], ["Al", 0.6883, 0.5796, 0.8327], ["O", 0.6861, 0.6906, 0.706], ["O", 0.1777, 0.6853, 0.838], ["Al", 0.1694, 0.6668, 0.675], ["O", 0.8692, 0.1913, 0.9632], ["Al", 0.798, 0.8099, 0.9366], ["B", 0.3842, 0.3705, 0.8562], ["O", 0.4407, 0.6479, 0.7127], ["Al", 0.0387, 0.3535, 0.7223], ["O", 0.7797, 0.5995, 0.8673], ["Al", 0.1666, 0.7837, 0.8705], ["O", 0.2776, 0.4021, 0.8677], ["O", 0.9985, 0.6356, 0.7826], ["Al", 0.7416, 0.1825, 0.8772], ["Al", 0.9991, 0.8421, 0.6689], ["O", 0.1441, 0.312, 0.6539], ["Al", 0.4428, 0.1427, 0.8722], ["O", 0.5087, 0.5034, 0.8489], ["Al", 0.4814, 0.5793, 0.8926], ["B", 0.7367, 0.2719, 0.7298], ["O", 0.3659, 0.2365, 0.8546], ["Al", 0.3524, 0.2803, 0.7452], ["O", 0.4233, 0.1999, 0.7725], ["O", 0.9962, 0.0022, 0.6537], ["O", 0.7018, 0.3551, 0.6556], ["O", 0.4959, 0.9849, 0.9639], ["Al", 0.1435, 0.7581, 0.8038], ["O", 0.3931, 0.4554, 0.7621], ["O", 0.3176, 0.6823, 0.6549], ["Al", 0.6546, 0.0812, 0.6809], ["Al", 0.7301, 0.9806, 0.742], ["O", 0.0011, 0.5219, 0.6574], ["Al", 0.973, 0.9011, 0.8278], ["O", 0.1717, 0.1387, 0.763], ["O", 0.028, 0.8171, 0.8588], ["O", 0.6632, 0.1854, 0.7991], ["O", 0.6778, 0.4627, 0.8028], ["O", 0.8268, 0.1534, 0.6556], ["Al", 0.9833, 0.1388, 0.9373], ["O", 0.7218, 0.1878, 0.9167], ["O", 0.0011, 0.019, 0.963], ["Al", 0.1792, 0.358, 0.9028], ["O", 0.0481, 0.906, 0.7064], ["Al", 0.6082, 0.2977, 0.7822], ["O", 0.5179, 0.4224, 0.9054], ["O", 0.6363, 0.2711, 0.8692], ["O", 0.8202, 0.7324, 0.8103], ["O", 0.8835, 0.3627, 0.7122], ["O", 0.1905, 0.2115, 0.9168], ["Al", 0.0781, 0.0761, 0.7255], ["Al", 0.878, 0.3454, 0.9363], ["B", 0.7672, 0.1821, 0.7831], ["O", 0.0196, 0.0905, 0.8182], ["O", 0.1426, 0.818, 0.6533], ["O", 0.8416, 0.8562, 0.8609], ["O", 0.9901, 0.5005, 0.9612], ["Al", 0.5671, 0.1426, 0.9386], ["O", 0.156, 0.4112, 0.8174], ["Al", 0.9959, 0.6712, 0.9323], ["O", 0.2057, 0.3845, 0.9649], ["B", 0.4315, 0.8434, 0.9485], ["O", 0.1817, 0.5194, 0.7052], ["O", 0.1266, 0.919, 0.805], ["B", 0.1551, 0.8686, 0.7184], ["Al", 0.9926, 0.1615, 0.6682], ["O", 0.6483, 0.8199, 0.6527], ["O", 0.6592, 0.2982, 0.9623], ["O", 0.7297, 0.6209, 0.7498], ["Al", 0.5369, 0.5643, 0.7349], ["O", 0.129, 0.8024, 0.9607], ["O", 0.5167, 0.0069, 0.6548], ["Al", 0.9975, 0.244, 0.8295], ["O", 0.3426, 0.1796, 0.6554], ["O", 0.0978, 0.3368, 0.7586], ["Al", 0.8376, 0.4526, 0.6826], ["O", 0.6443, 0.9843, 0.8712], ["B", 0.3008, 0.6039, 0.7228], ["Al", 0.2768, 0.586, 0.8383], ["O", 0.453, 0.8653, 0.9194], ["O", 0.475, 0.476, 0.657], ["O", 0.8478, 0.6963, 0.653], ["O", 0.6392, 0.7356, 0.9043], ["O", 0.9069, 0.0066, 0.7505], ["O", 0.468, 0.509, 0.9637], ["O", 0.4043, 0.6822, 0.8688], ["Al", 0.2513, 0.4805, 0.7798], ["O", 0.1647, 0.7581, 0.7068], ["O", 0.438, 0.1418, 0.9124], ["O", 0.3702, 0.6433, 0.8036]]}, "structure_after_r2scan": {"lattice_angstrom": [[9.228, 5.328, 0.0], [-9.228, 5.328, 0.0], [0.0, 0.0, 44.349]], "sites_fractional": [["Si", 0.9964, 0.4995, 0.6181], ["Si", 0.1649, 0.8308, 0.6159], ["Si", 0.9993, 0.9987, 0.6149], ["Si", 0.1636, 0.3297, 0.6179], ["Si", 0.3314, 0.6663, 0.6184], ["Si", 0.3355, 0.1658, 0.6191], ["Si", 0.4931, 0.4907, 0.6209], ["Si", 0.6589, 0.8239, 0.6173], ["Si", 0.4999, 0.9968, 0.6188], ["Si", 0.6705, 0.3349, 0.6195], ["Si", 0.8302, 0.667, 0.6171], ["Si", 0.8263, 0.1608, 0.6173], ["C", 0.1637, 0.6632, 0.6035], ["C", 0.333, 0.9978, 0.6046], ["C", 0.1674, 0.1655, 0.6034], ["C", 0.3307, 0.4979, 0.6052], ["C", 0.4969, 0.8306, 0.6034], ["C", 0.5017, 0.3314, 0.6048], ["C", 0.6603, 0.6589, 0.6041], ["C", 0.8294, 0.9957, 0.6038], ["C", 0.6647, 0.1657, 0.6042], ["C", 0.8332, 0.501, 0.6039], ["C", 0.9991, 0.8331, 0.6025], ["C", 0.9952, 0.3309, 0.6048], ["Si", 0.1661, 0.6656, 0.561], ["Si", 0.3337, 1.0, 0.5615], ["Si", 0.1676, 0.1667, 0.561], ["Si", 0.3334, 0.4998, 0.5619], ["Si", 0.4991, 0.8326, 0.5612], ["Si", 0.5008, 0.3334, 0.562], ["Si", 0.6645, 0.6641, 0.5615], ["Si", 0.8322, 0.9992, 0.5609], ["Si", 0.6662, 0.1667, 0.5614], ["Si", 0.8331, 0.5, 0.5613], ["Si", 1.0, 0.8334, 0.5604], ["Si", 0.9989, 0.3332, 0.5614], ["C", 0.1667, 0.5, 0.5471], ["C", 0.3333, 0.8333, 0.5471], ["C", 0.1667, 1.0, 0.5471], ["C", 0.3333, 0.3333, 0.5471], ["C", 0.5, 0.6667, 0.5471], ["C", 0.5, 0.1667, 0.5471], ["C", 0.6667, 0.5, 0.5471], ["C", 0.8333, 0.8333, 0.5471], ["C", 0.6667, 1.0, 0.5471], ["C", 0.8333, 0.3333, 0.5471], ["C", 0.0, 0.6667, 0.5471], ["C", 0.0, 0.1667, 0.5471], ["Si", 0.1667, 0.5, 0.5044], ["Si", 0.3333, 0.8333, 0.5044], ["Si", 0.1667, 1.0, 0.5044], ["Si", 0.3333, 0.3333, 0.5044], ["Si", 0.5, 0.6667, 0.5044], ["Si", 0.5, 0.1667, 0.5044], ["Si", 0.6667, 0.5, 0.5044], ["Si", 0.8333, 0.8333, 0.5044], ["Si", 0.6667, 1.0, 0.5044], ["Si", 0.8333, 0.3333, 0.5044], ["Si", 0.0, 0.6667, 0.5044], ["Si", 0.0, 0.1667, 0.5044], ["C", 0.1667, 0.6667, 0.4902], ["C", 0.3333, 0.0, 0.4902], ["C", 0.1667, 0.1667, 0.4902], ["C", 0.3333, 0.5, 0.4902], ["C", 0.5, 0.8333, 0.4902], ["C", 0.5, 0.3333, 0.4902], ["C", 0.6667, 0.6667, 0.4902], ["C", 0.8333, 0.0, 0.4902], ["C", 0.6667, 0.1667, 0.4902], ["C", 0.8333, 0.5, 0.4902], ["C", 0.0, 0.8333, 0.4902], ["C", 0.0, 0.3333, 0.4902], ["Si", 0.1667, 0.6667, 0.4476], ["Si", 0.3333, 0.0, 0.4476], ["Si", 0.1667, 0.1667, 0.4476], ["Si", 0.3333, 0.5, 0.4476], ["Si", 0.5, 0.8333, 0.4476], ["Si", 0.5, 0.3333, 0.4476], ["Si", 0.6667, 0.6667, 0.4476], ["Si", 0.8333, 0.0, 0.4476], ["Si", 0.6667, 0.1667, 0.4476], ["Si", 0.8333, 0.5, 0.4476], ["Si", 0.0, 0.8333, 0.4476], ["Si", 0.0, 0.3333, 0.4476], ["C", 1.0, 0.5, 0.4335], ["C", 0.1667, 0.8333, 0.4335], ["C", 0.0, 0.0, 0.4335], ["C", 0.1667, 0.3333, 0.4335], ["C", 0.3333, 0.6667, 0.4335], ["C", 0.3333, 0.1667, 0.4335], ["C", 0.5, 0.5, 0.4335], ["C", 0.6667, 0.8333, 0.4335], ["C", 0.5, 1.0, 0.4335], ["C", 0.6667, 0.3333, 0.4335], ["C", 0.8333, 0.6667, 0.4335], ["C", 0.8333, 0.1667, 0.4335], ["Si", 1.0, 0.5, 0.3908], ["Si", 0.1667, 0.8333, 0.3908], ["Si", 0.0, 0.0, 0.3908], ["Si", 0.1667, 0.3333, 0.3908], ["Si", 0.3333, 0.6667, 0.3908], ["Si", 0.3333, 0.1667, 0.3908], ["Si", 0.5, 0.5, 0.3908], ["Si", 0.6667, 0.8333, 0.3908], ["Si", 0.5, 1.0, 0.3908], ["Si", 0.6667, 0.3333, 0.3908], ["Si", 0.8333, 0.6667, 0.3908], ["Si", 0.8333, 0.1667, 0.3908], ["C", 0.1667, 0.6667, 0.3766], ["C", 0.3333, 0.0, 0.3766], ["C", 0.1667, 0.1667, 0.3766], ["C", 0.3333, 0.5, 0.3766], ["C", 0.5, 0.8333, 0.3766], ["C", 0.5, 0.3333, 0.3766], ["C", 0.6667, 0.6667, 0.3766], ["C", 0.8333, 0.0, 0.3766], ["C", 0.6667, 0.1667, 0.3766], ["C", 0.8333, 0.5, 0.3766], ["C", 0.0, 0.8333, 0.3766], ["C", 0.0, 0.3333, 0.3766], ["H", 0.1667, 0.6667, 0.3525], ["H", 0.3333, 0.0, 0.3525], ["H", 0.1667, 0.1667, 0.3525], ["H", 0.3333, 0.5, 0.3525], ["H", 0.5, 0.8333, 0.3525], ["H", 0.5, 0.3333, 0.3525], ["H", 0.6667, 0.6667, 0.3525], ["H", 0.8333, 0.0, 0.3525], ["H", 0.6667, 0.1667, 0.3525], ["H", 0.8333, 0.5, 0.3525], ["H", 0.0, 0.8333, 0.3525], ["H", 0.0, 0.3333, 0.3525], ["Si", 0.0, 0.5008, 0.9985], ["Si", 0.1564, 0.8265, 0.9967], ["Si", 0.0024, 0.004, 0.9998], ["Si", 0.174, 0.3426, 0.0021], ["Si", 0.3375, 0.6765, 0.0017], ["Si", 0.3362, 0.1704, 0.9993], ["Si", 0.4982, 0.5029, 0.0013], ["Si", 0.6728, 0.8344, 0.9995], ["Si", 0.4997, 0.9975, 0.0027], ["Si", 0.6655, 0.3281, 0.9988], ["Si", 0.8325, 0.6686, 0.9983], ["Si", 0.8404, 0.1682, 0.0003], ["C", 0.1658, 0.667, 0.0134], ["C", 0.3299, 0.998, 0.0124], ["C", 0.1704, 0.1715, 0.0138], ["C", 0.3367, 0.5084, 0.0158], ["C", 0.5059, 0.8362, 0.0152], ["C", 0.5028, 0.336, 0.0136], ["C", 0.667, 0.666, 0.014], ["C", 0.8358, 0.0018, 0.0146], ["C", 0.6691, 0.1653, 0.014], ["C", 0.8321, 0.4996, 0.0123], ["C", 0.9985, 0.8348, 0.0135], ["C", 0.0034, 0.3372, 0.0142], ["Si", 0.1659, 0.6664, 0.0563], ["Si", 0.3313, 0.9989, 0.056], ["Si", 0.1672, 0.1671, 0.0566], ["Si", 0.3338, 0.5018, 0.0576], ["Si", 0.5015, 0.8337, 0.0573], ["Si", 0.5011, 0.3341, 0.0564], ["Si", 0.6671, 0.6664, 0.0565], ["Si", 0.8335, 0.0001, 0.0567], ["Si", 0.6674, 0.1663, 0.0568], ["Si", 0.8327, 0.5, 0.0558], ["Si", 0.9997, 0.8334, 0.0561], ["Si", 0.0007, 0.3343, 0.0567], ["C", 0.1667, 0.5, 0.0708], ["C", 0.3333, 0.8333, 0.0708], ["C", 0.1667, 1.0, 0.0708], ["C", 0.3333, 0.3333, 0.0708], ["C", 0.5, 0.6667, 0.0708], ["C", 0.5, 0.1667, 0.0708], ["C", 0.6667, 0.5, 0.0708], ["C", 0.8333, 0.8333, 0.0708], ["C", 0.6667, 1.0, 0.0708], ["C", 0.8333, 0.3333, 0.0708], ["C", 0.0, 0.6667, 0.0708], ["C", 0.0, 0.1667, 0.0708], ["Si", 0.1667, 0.5, 0.1135], ["Si", 0.3333, 0.8333, 0.1135], ["Si", 0.1667, 1.0, 0.1135], ["Si", 0.3333, 0.3333, 0.1135], ["Si", 0.5, 0.6667, 0.1135], ["Si", 0.5, 0.1667, 0.1135], ["Si", 0.6667, 0.5, 0.1135], ["Si", 0.8333, 0.8333, 0.1135], ["Si", 0.6667, 1.0, 0.1135], ["Si", 0.8333, 0.3333, 0.1135], ["Si", 0.0, 0.6667, 0.1135], ["Si", 0.0, 0.1667, 0.1135], ["C", 0.1667, 0.6667, 0.1278], ["C", 0.3333, 0.0, 0.1278], ["C", 0.1667, 0.1667, 0.1278], ["C", 0.3333, 0.5, 0.1278], ["C", 0.5, 0.8333, 0.1278], ["C", 0.5, 0.3333, 0.1278], ["C", 0.6667, 0.6667, 0.1278], ["C", 0.8333, 0.0, 0.1278], ["C", 0.6667, 0.1667, 0.1278], ["C", 0.8333, 0.5, 0.1278], ["C", 0.0, 0.8333, 0.1278], ["C", 0.0, 0.3333, 0.1278], ["Si", 0.1667, 0.6667, 0.1703], ["Si", 0.3333, 0.0, 0.1703], ["Si", 0.1667, 0.1667, 0.1703], ["Si", 0.3333, 0.5, 0.1703], ["Si", 0.5, 0.8333, 0.1703], ["Si", 0.5, 0.3333, 0.1703], ["Si", 0.6667, 0.6667, 0.1703], ["Si", 0.8333, 0.0, 0.1703], ["Si", 0.6667, 0.1667, 0.1703], ["Si", 0.8333, 0.5, 0.1703], ["Si", 0.0, 0.8333, 0.1703], ["Si", 0.0, 0.3333, 0.1703], ["C", 1.0, 0.5, 0.1844], ["C", 0.1667, 0.8333, 0.1844], ["C", 0.0, 0.0, 0.1844], ["C", 0.1667, 0.3333, 0.1844], ["C", 0.3333, 0.6667, 0.1844], ["C", 0.3333, 0.1667, 0.1844], ["C", 0.5, 0.5, 0.1844], ["C", 0.6667, 0.8333, 0.1844], ["C", 0.5, 1.0, 0.1844], ["C", 0.6667, 0.3333, 0.1844], ["C", 0.8333, 0.6667, 0.1844], ["C", 0.8333, 0.1667, 0.1844], ["Si", 1.0, 0.5, 0.2271], ["Si", 0.1667, 0.8333, 0.2271], ["Si", 0.0, 0.0, 0.2271], ["Si", 0.1667, 0.3333, 0.2271], ["Si", 0.3333, 0.6667, 0.2271], ["Si", 0.3333, 0.1667, 0.2271], ["Si", 0.5, 0.5, 0.2271], ["Si", 0.6667, 0.8333, 0.2271], ["Si", 0.5, 1.0, 0.2271], ["Si", 0.6667, 0.3333, 0.2271], ["Si", 0.8333, 0.6667, 0.2271], ["Si", 0.8333, 0.1667, 0.2271], ["C", 0.1667, 0.6667, 0.2413], ["C", 0.3333, 0.0, 0.2413], ["C", 0.1667, 0.1667, 0.2413], ["C", 0.3333, 0.5, 0.2413], ["C", 0.5, 0.8333, 0.2413], ["C", 0.5, 0.3333, 0.2413], ["C", 0.6667, 0.6667, 0.2413], ["C", 0.8333, 0.0, 0.2413], ["C", 0.6667, 0.1667, 0.2413], ["C", 0.8333, 0.5, 0.2413], ["C", 0.0, 0.8333, 0.2413], ["C", 0.0, 0.3333, 0.2413], ["H", 0.1667, 0.6667, 0.2654], ["H", 0.3333, 0.0, 0.2654], ["H", 0.1667, 0.1667, 0.2654], ["H", 0.3333, 0.5, 0.2654], ["H", 0.5, 0.8333, 0.2654], ["H", 0.5, 0.3333, 0.2654], ["H", 0.6667, 0.6667, 0.2654], ["H", 0.8333, 0.0, 0.2654], ["H", 0.6667, 0.1667, 0.2654], ["H", 0.8333, 0.5, 0.2654], ["H", 0.0, 0.8333, 0.2654], ["H", 0.0, 0.3333, 0.2654], ["O", 0.2831, 0.6107, 0.7531], ["O", 0.2489, 0.193, 0.7103], ["O", 0.3306, 0.497, 0.9212], ["O", 0.9039, 0.7513, 0.9089], ["O", 0.3198, 0.8509, 0.7882], ["B", 0.7641, 0.6167, 0.7194], ["Al", 0.4138, 0.7606, 0.7778], ["Al", 0.6917, 0.4275, 0.8931], ["O", 0.6364, 0.1711, 0.7076], ["O", 0.9949, 0.1606, 0.707], ["O", 0.2296, 0.9305, 0.7407], ["O", 0.9029, 0.2218, 0.8608], ["Al", 0.7454, 0.8903, 0.8854], ["Al", 0.3627, 0.2367, 0.9263], ["O", 0.0088, 0.297, 0.9179], ["B", 0.8893, 0.7432, 0.8771], ["O", 0.845, 0.5741, 0.7053], ["Al", 0.2634, 0.994, 0.7774], ["O", 0.3534, 0.9275, 0.8675], ["O", 0.8841, 0.167, 0.7966], ["O", 0.8382, 0.4629, 0.9161], ["O", 0.8545, 0.9765, 0.9159], ["O", 0.7119, 0.3364, 0.7506], ["B", 0.3365, 0.4685, 0.9518], ["O", 0.6642, 0.9277, 0.7043], ["O", 0.5859, 0.8321, 0.764], ["O", 0.3594, 0.7086, 0.9644], ["O", 0.3543, 0.1859, 0.9632], ["O", 0.6835, 0.8287, 0.9634], ["O", 0.1228, 0.6811, 0.9049], ["Al", 0.3894, 0.3085, 0.6823], ["Al", 0.4561, 0.8449, 0.8811], ["Al", 0.0136, 0.1198, 0.7784], ["Al", 0.8238, 0.5865, 0.7822], ["O", 0.7607, 0.138, 0.7517], ["Al", 0.5889, 0.7473, 0.6886], ["O", 0.4928, 0.3833, 0.7167], ["O", 0.8314, 0.6759, 0.961], ["Al", 0.6831, 0.5586, 0.8326], ["O", 0.6836, 0.6737, 0.707], ["O", 0.1762, 0.6629, 0.8391], ["Al", 0.1677, 0.6641, 0.673], ["O", 0.8666, 0.1842, 0.9634], ["Al", 0.7922, 0.7959, 0.9367], ["B", 0.3784, 0.3531, 0.8563], ["O", 0.4382, 0.6287, 0.7134], ["Al", 0.0349, 0.3322, 0.7236], ["O", 0.7729, 0.5809, 0.8675], ["Al", 0.1625, 0.7627, 0.8711], ["O", 0.2731, 0.3884, 0.8676], ["O", 0.9942, 0.6095, 0.784], ["Al", 0.7383, 0.1659, 0.8775], ["Al", 0.9987, 0.8359, 0.6684], ["O", 0.1411, 0.3039, 0.6542], ["Al", 0.4369, 0.1243, 0.8725], ["O", 0.5032, 0.4825, 0.8482], ["Al", 0.4809, 0.5657, 0.8935], ["B", 0.7349, 0.2528, 0.7299], ["O", 0.3577, 0.2178, 0.8558], ["Al", 0.3501, 0.2589, 0.7455], ["O", 0.4202, 0.1763, 0.7728], ["O", 0.9966, 0.9956, 0.6539], ["O", 0.7014, 0.3472, 0.6559], ["O", 0.4936, 0.977, 0.9639], ["Al", 0.1418, 0.7337, 0.8044], ["O", 0.3906, 0.4328, 0.7629], ["O", 0.3171, 0.6745, 0.6551], ["Al", 0.652, 0.0618, 0.681], ["Al", 0.727, 0.9577, 0.7424], ["O", 0.0005, 0.5138, 0.6573], ["Al", 0.9701, 0.8783, 0.8278], ["O", 0.1691, 0.1154, 0.7632], ["O", 0.0232, 0.7942, 0.859], ["O", 0.6612, 0.1635, 0.7995], ["O", 0.6736, 0.4399, 0.8032], ["O", 0.8251, 0.1437, 0.6561], ["Al", 0.9763, 0.1268, 0.9375], ["O", 0.7194, 0.1757, 0.9169], ["O", 0.0012, 0.015, 0.9635], ["Al", 0.176, 0.3452, 0.9031], ["O", 0.046, 0.8884, 0.7065], ["Al", 0.6048, 0.2746, 0.7827], ["O", 0.5143, 0.408, 0.9055], ["O", 0.6309, 0.2527, 0.8694], ["O", 0.8172, 0.7098, 0.8104], ["O", 0.8817, 0.3442, 0.7127], ["O", 0.1869, 0.1984, 0.9166], ["Al", 0.0751, 0.058, 0.7256], ["Al", 0.8758, 0.3354, 0.9367], ["B", 0.7646, 0.1589, 0.7835], ["O", 0.0176, 0.0673, 0.8185], ["O", 0.1434, 0.813, 0.6533], ["O", 0.8398, 0.8388, 0.861], ["O", 0.9864, 0.4935, 0.9614], ["Al", 0.5663, 0.1342, 0.9388], ["O", 0.1519, 0.3876, 0.8178], ["Al", 0.9943, 0.659, 0.9333], ["O", 0.2047, 0.3777, 0.9651], ["B", 0.4309, 0.8351, 0.9487], ["O", 0.179, 0.4922, 0.7068], ["O", 0.1241, 0.8947, 0.8054], ["B", 0.1491, 0.8463, 0.7187], ["Al", 0.9921, 0.1531, 0.6685], ["O", 0.6451, 0.8099, 0.6532], ["O", 0.6576, 0.2898, 0.9623], ["O", 0.7264, 0.5995, 0.7503], ["Al", 0.5337, 0.5458, 0.7358], ["O", 0.1256, 0.7946, 0.9611], ["O", 0.5146, 0.9984, 0.655], ["Al", 0.9939, 0.2202, 0.83], ["O", 0.3408, 0.1714, 0.6554], ["O", 0.0947, 0.3127, 0.7596], ["Al", 0.8379, 0.4363, 0.6829], ["O", 0.6414, 0.9679, 0.8716], ["B", 0.2967, 0.5807, 0.7235], ["Al", 0.275, 0.5616, 0.8393], ["O", 0.4533, 0.8539, 0.9195], ["O", 0.4725, 0.4683, 0.6576], ["O", 0.8474, 0.6904, 0.6533], ["O", 0.6387, 0.7225, 0.905], ["O", 0.9045, 0.985, 0.7506], ["O", 0.4674, 0.5041, 0.9641], ["O", 0.405, 0.6659, 0.8693], ["Al", 0.2482, 0.4573, 0.7807], ["O", 0.1574, 0.7352, 0.7069], ["O", 0.4345, 0.1285, 0.9128], ["O", 0.3677, 0.6193, 0.8045]]}, "definitions": "The barrier for holes is the channel's valence edge less the insulator's, and that for electrons is the insulator's conduction edge less the channel's. By our own rule, the glass's valence edge passes over one filled level for every 20 anions, which in oxides usually puts it 0.2 to 0.7 eV under the highest, and with nitrogen can put it further. Its conduction edge passes over up to as many empty levels that are spread over fewer than ten atoms.", "run_times": ["r²SCAN and HSE06 on the channel's crystal (8 atoms): 8 s on 16 vCPUs (Intel Xeon).", "melt, quench and vibrations of the glass with PET-MAD, 6 runs (125 atoms): 2,218 to 2,417 s each on 4 vCPUs (AMD EPYC).", "r²SCAN relaxation of the glass in the DFT code, 6 runs (125 atoms): 104 to 280 s each on 16 vCPUs (AMD EPYC).", "levels of the glass in the DFT code, once with HSE06 and twice with dielectric-dependent PBE0, 6 runs (125 atoms): 142 to 406 s each on 16 vCPUs (AMD EPYC, Intel Xeon).", "melt and quench of the insulator on the channel with PET-MAD, 10 runs (295 atoms): 812 to 2,198 s each on 16 vCPUs (AMD EPYC, Intel Xeon).", "r²SCAN relaxation of the stack in the DFT code, 10 runs (391 atoms): 185 to 352 s each on 16 vCPUs (AMD EPYC, Intel Xeon)."]}